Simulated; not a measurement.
{"formula": "Li2CdSnS4", "space_group": "Pmn2_1", "property": "point defect", "of": {"defect": "Sn on Li's site"}, "method": {"name": "r²SCAN supercell at one k-point, searched from several starting structures in PBEsol, corrected for its size, and set against HSE06's band edges", "program": "VASP 6.6.1, with our DFT code for the band edges and the permittivity, and pydefect 0.10.1 for the correction"}, "notes": ["Charges from +3 to −1 were calculated, in a supercell of 48 atoms whose images lie 9.6 Å apart. There, at one mean-value k-point, away from Γ, VASP relaxed 19 defect structures with PBEsol, and then, with r²SCAN, the best at each charge that the defect held. A relaxation stops, often at its first step in the second functional, once it is predicted to gain under 4 meV more in the first or 8 meV in the second, and that gain is counted. One that runs out of steps may have up to 50 meV left. The size correction (after Kumagai and Oba) uses a static permittivity of 6.5 to 8.2 by axis.", "The remaining notes are on the crystal's structure and ground state.", "The gap in r²SCAN is typically 20 to 30% too narrow, by our tests."], "caution": "Some of these results are doubtful; see the notes after them.", "structure": {"cell": {"a": 8, "b": 6.988, "c": 6.536}, "sites": [["Li", "4b", 0.2482, 0.1684, 0], ["Cd", "2a", 0, 0.3419, 0.5], ["Sn", "2a", 0, 0.6698, 0.9977], ["S", "2a", 0, 0.3424, 0.1089], ["S", "2a", 0, 0.6847, 0.63], ["S", "4b", 0.2408, 0.8375, 0.1257]], "relaxed_in": "r²SCAN", "starting_structure": "a measured one from the Crystallography Open Database"}, "values": {"host_band_gap_eV": 3.07, "stable_charges": [3, 2, 1, -1], "transition_levels": [{"charges": "+3/+2", "above_valence_band_eV": 0.98, "below_conduction_band_eV": 2.08}, {"charges": "+2/+1", "above_valence_band_eV": 1.08, "below_conduction_band_eV": 1.99}, {"charges": "+1/-1", "above_valence_band_eV": 2.62, "below_conduction_band_eV": 0.45}], "formation_energy_with_fermi_level_at_valence_band_top_eV": {"+3": -2.74, "+2": -1.75, "+1": -0.67, "0": 2.06, "-1": 4.57}, "formation_energy_with_fermi_level_in_mid_gap_eV": 0.86, "growth_for_these_energies": {"favours_the_defect": "most", "chemical_potentials_from_elements_at_0_K_eV": {"Sn": 0.0, "Li": -1.79}, "in_equilibrium_with": ["solid CdS from the Materials Project", "solid SnS from the Materials Project"]}, "opposite_growth": {"chemical_potentials_from_elements_at_0_K_eV": {"Sn": -1.97, "Li": -2.27}, "in_equilibrium_with": ["elemental S", "solid CdS from the Materials Project", "solid Li₂S from the Materials Project"], "adds_to_formation_energy_eV": 1.49}, "unpaired_electrons": {"+3": 0, "+2": 1, "+1": 0, "-1": 0}, "capture_of_a_carrier": {"charge_before": 2, "captures": "electron", "zero_phonon_line_eV": 1.99, "relaxation_energy_eV": 0.66, "mean_phonon_energy_meV": 30, "huang_rhys_factor": 21.8, "classical_barrier_to_nonradiative_capture_eV": 0.67, "emission_peak_if_radiative_eV": 1.33, "emission_width_at_300_K_eV": 0.46}}, "ground_state": {"method": "r²SCAN", "program": "our DFT code", "energy_above_hull_meV_per_atom": 0, "magnetic_order": "none"}, "notes_on_the_results": {"notes": ["Aligned by the mean electrostatic potential, HSE06's valence-band top lies 0.41 eV below r²SCAN's, and its conduction-band bottom 0.18 eV above r²SCAN's, whose gap is 2.48 eV with the supercell's settings. These values leave out spin–orbit coupling, which narrows the ground state's gap by 0.02 eV. Unless it is said below, a deep level stays put while those edges move, so its depth changes by that edge's shift.", "The level (+1/−1) takes more than one electron at once (negative U), and there the charge 0 lies 0.12 eV higher.", "At a charge of +3, it has 4 S at 2.42 Å, where Li had 4 S at 2.42 to 2.45 Å. At a charge of +2, with one unpaired electron and 90% of the atoms' spin on one Sn and four S, it has 4 S at 2.56 to 2.62 Å, where Li had 4 S at 2.42 to 2.45 Å. At a charge of +1, it has 4 S at 2.66 to 2.84 Å, where Li had 4 S at 2.42 to 2.45 Å, and lies 0.4 Å off the site. At a charge of −1, it has 4 S at 2.55 to 2.86 Å, where Li had 4 S at 2.42 to 2.45 Å, and lies 1.0 Å off the site, and 2 S atoms have moved 0.8 to 0.9 Å off their sites.", "At a charge of +2 the defect can capture an electron from the conduction-band bottom, which frees 1.99 eV. The atoms then move, by 4.7 amu^½ Å in mass-weighted distance, and give 0.66 eV to phonons, so the emission peaks at 1.33 eV. Of that relaxation, 0.14 eV is the correction for the cell's size, mostly for the ions' polarisation beyond it. The motion and its forces are only those within the cell. By the forces that set off that motion, the phonons' mean energy is 30 meV, and so the Huang–Rhys factor is 22. That makes the band 0.33 eV wide at half its height in the cold, and 0.46 eV at 300 K. The two states' parabolas cross 0.67 eV up, which is the classical barrier to capture without light. Any error in HSE06's gap passes into these energies. Stiff modes rule the phonons' mean energy, so the Huang–Rhys factor is a lower bound. In our tests in GaN, this method's emission peaks were 0.15 to 0.9 eV too low.", "With the Fermi level less than 0.91 eV above the valence-band top its energy is below zero, so it would form until it had pushed the Fermi level back.", "The size correction reaches 2.7 eV, so the energy at a charge of +3 is less sure. The charge +2 is stable by only 0.05 eV, which is within this method's error, so it may not be stable at all. Only the nearest neighbours are listed, so longer bonds may be left out. HSE06 often makes so wide a gap too narrow, by a few tenths of an eV or, in the widest, by over 2 eV, so levels may lie further from one edge or both than is given, and one just inside the true gap may be missed. The edges' error also passes into the formation energies of charged states, and of those with a shallow or localised carrier."], "on_the_method": {"known_error": "This sort of defect wasn't checked systematically, but donors' levels deeper than 0.1 eV were 0.4 eV from measured ones on average, and anion vacancies' 0.6 eV; formation energies were 0.5 eV off for Schottky and Frenkel pairs, nearly all in halides, and a like calculation of neutral oxygen vacancies was 0.8 eV off."}}, "run_times": {"this_property": ["Our DFT code, r²SCAN single point (16 atoms, 36 k-points): 12 s on 4 vCPUs (Intel Xeon 6975P-C).", "Our DFT code, HSE06 single point (16 atoms, 36 k-points): 82 s on 16 vCPUs (AMD EPYC).", "Our DFT code, r²SCAN single point with band energies (16 atoms, 54 k-points, bands at 4 k-points): 20 s on 4 vCPUs (AMD EPYC).", "Our DFT code, r²SCAN DFPT Γ-point phonons, permittivity and Born charges with their ground state (16 atoms, 48 k-points, further k-points of its own for the field's response): 93 s on 16 vCPUs (Intel Xeon).", "pydefect, finite-size charge corrections, 22 runs: 2 to 3 s each on 4 vCPUs (Intel Xeon), summing to 46 s.", "Its runs, timed or not, include those on the perfect crystal, and any on an element, but not those behind its hull of competing phases."]}}